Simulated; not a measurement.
{"formula": "CaC2O4", "space_group": "Pmna", "property": "refractive index and optical absorption", "method": {"name": "r²SCAN by independent particles, moved to HSE06's gap, without excitons, local fields, phonons or spin–orbit coupling", "program": "dft", "known_error": "In our tests on 54 crystals with direct gaps over 1.2 eV, it missed the refractive index measured below the gap by 3% on average, while Abbe numbers were about a quarter too high, and absorption near the edge was often only half the measured."}, "notes": ["Local fields, which are strong in a molecule or a molecular ion, would lower the index most along its bonds, and can halve the birefringence, though they hardly changed a carbonate's.", "The remaining notes are on the crystal's structure and ground state.", "The gap in r²SCAN is typically 20 to 30% too narrow, by our tests."], "caution": "Some of these results are doubtful; see the notes after them.", "values": {"refractive_index_at_long_wavelengths": 1.52, "electronic_permittivity": 2.3, "refractive_index_at_589_nm": 1.53, "refractive_index_at_589_nm_by_polarisation": {"along a": 1.44, "along b": 1.53, "along c": 1.62}, "birefringence_at_long_wavelengths": 0.172, "birefringence_at_589_nm": 0.184, "abbe_number": 49, "onset_of_direct_absorption_at_1_per_μm_eV": 5.48, "onset_above_band_gap_eV": 0.55, "onset_of_direct_absorption_at_10_per_μm_eV": 6.3, "direct_absorption_at_589_nm_per_μm": 0, "efficiency_of_an_ideal_solar_cell_0.5_μm_thick_by_direct_absorption_percent": 0.0}, "structure": {"cell": {"a": 7.375, "b": 6.198, "c": 9.56}, "sites": [["Ca", "4h", 0, 0.0911, 0.1797], ["C", "4e", 0.3943, 0, 0], ["C", "4h", 0, 0.4335, 0.9307], ["O", "4h", 0, 0.2311, 0.9459], ["O", "4h", 0, 0.4667, 0.182], ["O", "8i", 0.1815, 0.0502, 0.3872]], "relaxed_in": "r²SCAN", "starting_structure": "a calculated one from the Materials Project"}, "ground_state": {"method": "r²SCAN", "program": "dft", "energy_above_hull_meV_per_atom": 70, "magnetic_order": "none"}, "notes_on_the_results": {"notes": ["Every transition is moved up by 1.35 eV, which makes the least direct gap 5.00 eV, as in HSE06. The band gap in HSE06 is 4.93 eV, and without phonons nothing is absorbed between the two.", "The transition across r²SCAN's least direct gap, at Γ, is weak: its Kane energy 2|p|²/m is 0.03 eV, as a mean over polarisations (0.00 along a, 0.00 along b and 0.10 along c). The first transition at that point whose mean Kane energy is 1 eV or more lies 1.98 eV higher.", "Direct absorption that is under 1 per μm, but can still matter in a thick piece, begins at the least direct gap of 5.00 eV.", "Some polarisation reaches 1 per μm at 5.01 eV, but from 5.15 to 5.41 eV none does, and only at 6.12 eV do they all. By axis, it is first reached at 6.05 eV along a, 5.41 eV along b and 5.01 eV along c. In between, the strongest absorption falls back to 0.10 per μm, at 5.34 eV.", "Up to 12 eV, the mean ε₂, smoothed, has peaks of 4.1 at 7.1 eV, 3.4 at 9.6 eV and 2.4 at 11.2 eV.", "A weaker band lies below the main absorption, and the onset at 1 per μm may be either's.", "The onsets share the error of HSE06's gap. In our tests on crystals other than halides to which it gave 4 to 6 eV, HSE06 missed 14 measured band gaps by 0.4 eV on average, nearly always too narrow, and 28 edges of absorption by as much, either way.", "The remaining notes are on the crystal's structure and ground state.", "The crystal's relaxation began in space group P2/m with 28 atoms in the primitive cell, and ended within 0.03 Å of the higher symmetry of space group Pmna.", "Learned potentials relaxed some other structures of this formula and put them higher, and DFT didn't calculate them, so one may still be lower."]}, "run_times": {"this_property": ["HSE06 single point with band energies (28 atoms, 12 k-points, bands at 1 k-point): 18 s on 16 vCPUs (AMD EPYC).", "r²SCAN single point with independent-particle optics (28 atoms, 40 k-points, 111 empty bands): 16 min on 4 vCPUs (AMD EPYC).", "r²SCAN single point with independent-particle optics (28 atoms, 40 k-points, 1 k-point for the optics, 71 empty bands): 12 s on 16 vCPUs (AMD EPYC).", "Together these used 70 vCPU-minutes."]}}